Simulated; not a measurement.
{"formula": "InSb(P2O7)2", "space_group": "Pna2_1", "property": "piezoelectric response", "method": {"name": "r²SCAN, from the Berry phases and stresses of strained cells, the Born charges and the vibrations at Γ, at 0 K", "program": "dft", "known_error": "In our tests of r²SCAN on three crystals like wurtzite, d₃₃ was 2 to 20% from the measured one, and a soft crystal's coefficients, or those whose electrons' and atoms' parts largely cancel, can be much further off."}, "notes": ["The coefficients are the independent ones of one domain, in Voigt's notation, with x along a and y in the plane of a and b. e is for a held strain, and d for a free crystal. Both change sign in the inverted crystal.", "The values leave out spin–orbit coupling.", "The remaining notes are on the crystal's structure and ground state.", "The gap in r²SCAN is typically 20 to 30% too narrow, by our tests."], "caution": "Some of these results are doubtful; see the notes after them.", "values": {"largest_longitudinal_e_C_per_m2": 0.08, "largest_longitudinal_d_pC_per_N": 0.5, "largest_shear_d_pC_per_N": 0.5, "size_of_hydrostatic_d_pC_per_N": 0.8, "largest_longitudinal_g_mV_m_per_N": 9.4, "largest_thickness_coupling_k2_percent": 0.1, "largest_shear_thickness_coupling_k2_percent": 0.0, "largest_clamped_film_e31f_C_per_m2": 0.05, "largest_harvesting_figure_GPa": 0.05, "e_C_per_m2": {"e15": -0.01, "e24": 0.01, "e31": 0.01, "e32": 0.06, "e33": 0.08}, "d_pC_per_N": {"d15": -0.2, "d24": 0.3, "d31": -0.1, "d32": 0.3, "d33": 0.5}, "elastic_constants_GPa": {"C11": 131, "C12": 21.1, "C13": 22.1, "C22": 167, "C23": 22.1, "C33": 146, "C44": 44.7, "C55": 45.8, "C66": 40.3}}, "structure": {"cell": {"a": 7.955, "b": 16.154, "c": 7.999}, "sites": [["In", "4a", 0.0167, 0.1261, -0.0008], ["Sb", "4a", 0.0191, 0.3773, 0.5012], ["P", "4a", 0.0885, 0.5672, 0.6245], ["P", "4a", 0.0962, 0.8136, 0.897], ["P", "4a", 0.1064, 0.3294, 0.8858], ["P", "4a", 0.1252, 0.0753, 0.5965], ["O", "4a", 0.0053, 0.3216, 0.7183], ["O", "4a", 0.0206, 0.4101, 0.9675], ["O", "4a", 0.0194, 0.0042, 0.5418], ["O", "4a", 0.0346, 0.4244, 0.2741], ["O", "4a", 0.0547, 0.1586, 0.5108], ["O", "4a", 0.068, 0.2559, 0.9926], ["O", "4a", 0.0742, 0.7194, 0.8857], ["O", "4a", 0.1006, 0.855, 0.7317], ["O", "4a", 0.1279, 0.4746, 0.5991], ["O", "4a", 0.1428, 0.094, 0.7788], ["O", "4a", 0.1972, 0.567, 0.0174], ["O", "4a", 0.2126, 0.8519, 0.3611], ["O", "4a", 0.2433, 0.3297, 0.496], ["O", "4a", 0.2461, 0.6163, 0.637]], "relaxed_in": "r²SCAN", "starting_structure": "a calculated one from the Materials Project"}, "ground_state": {"method": "r²SCAN", "program": "dft", "energy_above_hull_meV_per_atom": 0, "magnetic_order": "none"}, "notes_on_the_results": {"notes": ["The longitudinal e is largest in size along c, at +0.08 C/m². Of that, +0.02 comes from the electrons with the atoms held, and +0.06 from the atoms' shifts, to which the vibration at 1142 cm⁻¹ (78% O and 22% P, by kinetic energy) gives +0.11.", "A plate's most nearly longitudinal thickness vibration has a coupling k² of up to 0.1%, with the plate's normal along c. Along it, the static permittivity with the cell held is 6.1, and the stiffness against stretching is 146 GPa. A shear thickness vibration's k² is under 0.1% in any cut.", "In a film that its substrate holds in the plane, the transverse coefficient e₃₁,f, which is the charge on its faces for a stretch in the plane, is up to 0.05 C/m² in size, with the film's normal along c. With that normal, e₃₁,f is +0.05 C/m² for a stretch along (x, y, z) = (0.00, 1.00, 0.00), against 0.00 for one across that. Of the +0.05, +0.01 comes from the electrons with the atoms held, and +0.04 from the atoms' shifts. The harvesting figure e₃₁,f²/ε is up to 0.05 GPa, with the normal along c, where the film's relative permittivity is 6.1.", "In size, the largest longitudinal d is 0.5 pC/N, along c. The largest voltage coefficient g of a plate with electrodes on its faces, which is d over the free crystal's permittivity, both along its normal, is 9.4 mV m/N, along c. The largest shear coefficient of any cut is 0.5 pC/N in size, with the field along (x, y, z) = (0.54, 0.00, 0.84), and the shear in a plane that contains the field. The hydrostatic coefficient, which is the polarisation that an equal pressure on all sides gives, is 0.8 pC/N in size. For a field along the polar axis, in whichever sense gives the larger result, the least of the three principal strain coefficients is −0.1 pC/N. That is no further from zero than its error of 0.8 pC/N, so its sign isn't settled.", "No total e here reaches 0.1 C/m², and two programs' values can differ by 0.02 C/m², so e and the figures that follow from it are rough."]}, "run_times": {"this_property": ["r²SCAN DFPT Γ-point phonons, permittivity and Born charges with their ground state (80 atoms, 8 k-points, further k-points of its own for the field's response): 16 min on 16 vCPUs (Intel Xeon).", "r²SCAN single point with Berry-phase polarisation, 7 runs (80 atoms, 32 k-points): 28 to 78 s each on 16 vCPUs, summing to 4.6 min.", "Together these used 5.6 vCPU-hours."]}}